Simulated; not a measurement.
{"formula": "SrNiP2", "space_group": "Cmcm", "property": "electric field gradients and quadrupole couplings", "method": {"name": "r²SCAN", "program": "our DFT code", "known_error": "In our tests on 74 crystals, 83 quadrupole couplings of various elements lay typically 10% from the measured ones, and within 25% four times in five, though small ones can be far off."}, "notes": ["The gradients are for atoms at rest. Vzz is the tensor's principal value of largest size. A coupling is the size of eQVzz/h, for the isotope's tabulated quadrupole moment Q (Stone, IAEA, INDC(NDS)-0833, 2021). A site's number counts its element's sites in the structure's order.", "The gradient at Ni is less sure than the known error says. In our repeats of gradients over 0.3 × 10²¹ V/m² that passed our other checks, our DFT code's and VASP's sizes differed by over a quarter at 17 of 48 sites of Ni and 12 of 44 of Ir, against 4% of all others."], "caution": "Some of these results are doubtful; see the notes after them.", "values": {"sites": {"Sr": {"Vzz_1e21_V_per_m2": -0.82, "asymmetry": 0.79, "isotope": "87Sr", "quadrupole_coupling_size_MHz": 6.07, "highest_NQR_line_MHz": 0.958}, "Ni": {"Vzz_1e21_V_per_m2": -2.09, "asymmetry": 0.18, "Vzz_axis": "along b (towards a neighbouring P)", "isotope": "61Ni", "quadrupole_coupling_size_MHz": 8.18, "highest_NQR_line_MHz": 4.11}, "P1": {"Vzz_1e21_V_per_m2": 10.7, "asymmetry": 0.69}, "P2": {"Vzz_1e21_V_per_m2": -6.14, "asymmetry": 0.48}}}, "structure": {"cell": {"a": 4.302, "b": 15.73, "c": 4.144}, "sites": [["Sr", "4c", 0, 0.1047, 0.25], ["Ni", "4c", 0, 0.3127, 0.25], ["P", "4c", 0, 0.4605, 0.25], ["P", "4c", 0, 0.7503, 0.25]], "relaxed_in": "r²SCAN", "starting_structure": "a calculated one from the Alexandria database"}, "ground_state": {"method": "r²SCAN", "program": "our DFT code", "energy_above_hull_meV_per_atom": 55, "magnetic_order": "none"}, "notes_on_the_results": {"notes": ["By Löwdin's projections, Ni's d orbitals hold 8.84 electrons, and dxy + dx²−y² − (dxz + dyz)/2 − dz² is −0.10, with z along the axis of Vzz. These counts move charge from anions to cations, so they compare only between sites with like neighbours, and to about 0.03 electron. A positive imbalance makes Vzz more positive, but uneven p orbitals, which aren't counted, often outweigh it.", "At Sr, P1 and P2, a coarser mesh of k-points may change the gradient by up to a quarter, or by 0.04 × 10²¹ V/m² where it is small."]}, "run_times": {"this_property": ["Our DFT code, r²SCAN single point with electric field gradients, 2 runs (8 atoms): 14 s (1,350 k-points) and 22 s (2,880 k-points) on 16 vCPUs (AMD EPYC).", "Our DFT code, r²SCAN single point (8 atoms, 672 k-points): 29 s on 4 vCPUs (AMD EPYC).", "Together these used 12 vCPU-minutes."]}}